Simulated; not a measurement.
{"formula": "Cd2Os(CN)6", "space_group": "P-31m", "property": "electric field gradients and quadrupole couplings", "method": {"name": "r²SCAN", "program": "dft", "known_error": "These runs use's own PAW data, which differ from the ground state's."}, "notes": ["The gradients are for atoms at rest. Vzz is the tensor's principal value of largest size. A coupling is the size of eQVzz/h, for the isotope's tabulated quadrupole moment Q (Stone, IAEA, INDC(NDS)-0833, 2021).", "Spin–orbit coupling is left out, which can move the gradients at and beside Os. In our tests it moved some heavy elements' by next to nothing, and Bi's in Bi₂Se₃ by over half.", "We haven't compared a gradient at Os with measurement, so the known error doesn't cover it.", "The remaining notes are on the crystal's structure and ground state.", "The gap in r²SCAN is typically 20 to 30% too narrow, by our tests.", "With spin–orbit coupling a gap in r²SCAN is usually too narrow, so it needn't be nearer the real one than the gap without."], "values": {"sites": {"Cd": {"Vzz_1e21_V_per_m2": 0.89, "asymmetry": 0.0}, "Os": {"Vzz_1e21_V_per_m2": -7.23, "asymmetry": 0.0, "Vzz_axis": "along c", "isotope": "189Os", "quadrupole_coupling_size_MHz": 150, "highest_NQR_line_MHz": 75.1}, "C": {"Vzz_1e21_V_per_m2": -6.91, "asymmetry": 0.18}, "N": {"Vzz_1e21_V_per_m2": -5.19, "asymmetry": 0.16, "isotope": "14N", "quadrupole_coupling_size_MHz": 2.57, "highest_NQR_line_MHz": 2.03}}}, "structure": {"cell": {"a": 6.363, "c": 6.616}, "sites": [["Cd", "2c", "1/3", "2/3", 0], ["Os", "1b", 0, 0, 0.5], ["C", "6k", 0.2501, 0, 0.3153], ["N", "6k", 0.3864, 0, 0.1956]], "relaxed_in": "r²SCAN", "starting_structure": "a calculated one from the Open Quantum Materials Database"}, "ground_state": {"method": "r²SCAN", "program": "dft", "energy_above_hull_meV_per_atom": 114, "magnetic_order": "none"}, "notes_on_the_results": {"notes": ["By Löwdin's projections in the DFT code, Os's d orbitals hold 6.72 electrons, and dxy + dx²−y² − (dxz + dyz)/2 − dz² is 0.00, with z along the axis of Vzz. These counts move charge from anions to cations, so they compare only between sites with like neighbours, and to about 0.03 electron. A positive imbalance makes Vzz more positive, but uneven p orbitals, which aren't counted, often outweigh it."]}, "run_times": {"this_property": ["r²SCAN single point with electric field gradients (15 atoms, 192 k-points): 22 s on 4 vCPUs (Intel Xeon).", "r²SCAN single point (15 atoms, 192 k-points): 16 s on 4 vCPUs (AMD EPYC).", "Together these used 2.5 vCPU-minutes."]}}